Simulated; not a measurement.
{"formula": "NaAlO2", "space_group": "P4_12_12", "property": "second-order optical susceptibility", "method": {"name": "the symmetry of the structure as r²SCAN relaxed it, within 0.03 Å", "program": "dft", "known_error": "It is exact for that structure, but the relaxation can lose a weak distortion, and can't find one that the starting structure's symmetry forbids."}, "notes": ["It is zero at low frequency, since the point group allows only d₁₄ = −d₂₅, which Kleinman's symmetry forbids there. At higher frequencies d₁₄ needn't be zero.", "The remaining notes are on the crystal's structure and ground state.", "The gap in r²SCAN is typically 20 to 30% too narrow, by our tests."], "structure": {"cell": {"a": 5.308, "c": 7.055}, "sites": [["Na", "4a", 0.2069, 0.2069, 0], ["Al", "4a", 0.8092, 0.8092, 0], ["O", "8b", 0.1336, 0.7702, 0.9523]], "relaxed_in": "r²SCAN", "starting_structure": "a calculated one from the Materials Cloud three-dimensional crystals database, as copied in the data set Massive Atomic Diversity"}, "values": {"powder_d_pm_per_V": 0.0, "largest_d_with_pump_and_harmonic_polarised_alike_pm_per_V": 0.0}, "ground_state": {"method": "r²SCAN", "program": "dft", "energy_above_hull_meV_per_atom": 0, "magnetic_order": "none"}}